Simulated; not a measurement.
{"material": "amorphous Be₀.₇Hf₀.₃O₁.₃ on 4H-SiC", "family": "amorphous insulators on GaN and silicon carbide", "design": {"channel": "4H-SiC", "host": "Be", "guest": "Hf", "share": 0.3, "nitrogen": 0}, "what": "one cell of amorphous Be₀.₇Hf₀.₃O₁.₃", "formula": "Be38Hf16O70", "method": "Quenched from the melt with the learned potential PET-MAD, which also gave the vibrations, and relaxed with its cell in r²SCAN (our DFT code). The gap with vibrations is from one snapshot, so its difference from the gap at rest is noisy. A gap is at Γ. It passes over one filled level for every 20 anions, and up to as many empty ones that are spread over fewer than ten atoms. The optical permittivity is from r²SCAN in VASP.", "check_against_measurements": {"summary": "Barriers for holes were compared with 18 photoemission values from three groups, mostly of simple oxides on GaN. A change of insulator within one group's values was 0.63 eV off, against 1.03 eV for predicting no change, but among the metal oxides alone it was hardly better than predicting no change. Barriers for electrons failed the same check (1.6 eV off, no better than no change), and oxynitrides, the interface's own dipole and the other properties are unchecked.", "properties": {"barrier for holes": {"bar": "missed, with an error in a change of 0.63 eV, where 0.5 was allowed and predicting no change gives 1.03", "least_change_taken_as_resolved": "0.65 eV"}}, "failed": {"barrier for electrons": "an error in a change of 1.63 eV, against a bar of 0.50 and 1.60 for predicting no change"}}, "known_limit": "Against 12 measured cases on GaN and SiC, ten of this method's conduction edges were within about 0.8 eV, as often high as low. MgO's was about 3 eV too low, and that of an oxide of Al and Ti 1.5 eV too high. So a change in the barrier for electrons between insulators was no better than predicting none.", "caveats": ["By our own rule, a cell is partly crystallised if its cations' strongest Bragg peak is over half a perfect crystal's. Glassy ones have 0.15 to 0.4 of it, and some lie between.", "The hybrid's gaps of these glasses can miss those of real films by about 2 eV either way. Silica's is 9.9 eV against a measured 8.9 (Afanas'ev and Stesmans, 2000), and MgO's barriers on GaN are 2.3 eV for holes and 0.1 for electrons, against a measured 1.2 and 2.8 (Supardan and colleagues, 2019)."], "quench_ps": 15.0, "partly_crystallised": false, "density_g_cm3": 5.725, "optical_permittivity_zz": 3.387, "gap_ev": {"r2scan": 5.231, "hse06": 6.115, "dielectric_dependent_pbe0": 7.328, "dielectric_dependent_pbe0_with_vibrations": 7.126}, "cations": {"Be": {"anions_around": 3.5, "median_bond_angstrom": 1.602}, "Hf": {"anions_around": 6.438, "median_bond_angstrom": 2.091}}, "largest_force_left_ev_angstrom": 0.033, "structure_from_learned_potential": {"lattice_angstrom": [[10.794, 0.0, 0.0], [0.0, 10.794, 0.0], [0.0, 0.0, 10.794]], "sites_fractional": [["Be", 0.449, 0.738, 0.3922], ["O", 0.8834, 0.1503, 0.1662], ["O", 0.3816, 0.2068, 0.4112], ["O", 0.4072, 0.5619, 0.9313], ["Be", 0.8419, 0.7038, 0.0451], ["Be", 0.8478, 0.5302, 0.363], ["O", 0.9939, 0.8535, 0.4955], ["Hf", 0.0974, 0.3732, 0.3213], ["Be", 0.283, 0.3406, 0.0614], ["Be", 0.2616, 0.4495, 0.6376], ["Be", 0.0901, 0.7304, 0.0176], ["O", 0.9818, 0.5165, 0.2782], ["O", 0.236, 0.8444, 0.5732], ["O", 0.9697, 0.4258, 0.0357], ["Hf", 0.0149, 0.0178, 0.0858], ["Be", 0.1011, 0.7762, 0.5794], ["Be", 0.1099, 0.8846, 0.8149], ["O", 0.0437, 0.3029, 0.7587], ["Be", 0.5353, 0.8731, 0.8112], ["Be", 0.7224, 0.3335, 0.3168], ["O", 0.0304, 0.7887, 0.7203], ["Hf", 0.058, 0.4485, 0.8706], ["O", 0.6231, 0.2326, 0.2895], ["O", 0.0017, 0.92, 0.2532], ["O", 0.2292, 0.3048, 0.191], ["Hf", 0.3037, 0.907, 0.9982], ["O", 0.1063, 0.0238, 0.7816], ["Hf", 0.2666, 0.65, 0.8347], ["O", 0.0771, 0.133, 0.5883], ["O", 0.6595, 0.418, 0.7681], ["Hf", 0.7066, 0.72, 0.487], ["O", 0.3731, 0.8364, 0.1594], ["O", 0.4663, 0.4214, 0.3382], ["Be", 0.0912, 0.2886, 0.613], ["O", 0.7256, 0.77, 0.1157], ["O", 0.2292, 0.316, 0.6138], ["O", 0.4362, 0.0658, 0.2091], ["O", 0.8551, 0.2995, 0.3656], ["O", 0.6021, 0.1299, 0.0597], ["Be", 0.8275, 0.4359, 0.0287], ["Be", 0.2208, 0.622, 0.4149], ["O", 0.3763, 0.6769, 0.6937], ["O", 0.8496, 0.743, 0.9016], ["Hf", 0.0263, 0.0298, 0.435], ["Be", 0.2877, 0.8987, 0.4518], ["Be", 0.4635, 0.1526, 0.0276], ["Hf", 0.6719, 0.2512, 0.6734], ["Be", 0.7277, 0.0098, 0.7421], ["Be", 0.5054, 0.6723, 0.9269], ["Hf", 0.6628, 0.613, 0.2022], ["O", 0.6003, 0.6194, 0.6024], ["O", 0.5736, 0.2904, 0.5236], ["Hf", 0.3972, 0.2529, 0.5919], ["O", 0.0768, 0.6433, 0.8989], ["O", 0.7623, 0.1465, 0.821], ["Be", 0.4054, 0.1275, 0.8038], ["O", 0.909, 0.5414, 0.7826], ["O", 0.2289, 0.4734, 0.3931], ["Be", 0.4479, 0.4771, 0.2124], ["Be", 0.8829, 0.3495, 0.5057], ["O", 0.4178, 0.2964, 0.0217], ["O", 0.8455, 0.0592, 0.3979], ["O", 0.4149, 0.8754, 0.3906], ["O", 0.4867, 0.2492, 0.7756], ["Be", 0.8602, 0.1706, 0.3061], ["Be", 0.776, 0.8667, 0.9178], ["O", 0.1936, 0.7148, 0.2986], ["Be", 0.2929, 0.7092, 0.1845], ["Be", 0.3748, 0.4857, 0.4287], ["O", 0.3954, 0.4567, 0.5848], ["O", 0.8279, 0.6855, 0.3442], ["O", 0.3955, 0.0613, 0.9317], ["O", 0.2382, 0.7032, 0.0363], ["Hf", 0.5529, 0.4138, 0.935], ["O", 0.6304, 0.0692, 0.6455], ["Hf", 0.7759, 0.1601, 0.0107], ["O", 0.8078, 0.7386, 0.6418], ["Be", 0.5743, 0.9514, 0.5919], ["Be", 0.3449, 0.8231, 0.6745], ["O", 0.0829, 0.1847, 0.3319], ["Hf", 0.271, 0.1356, 0.2724], ["Hf", 0.9511, 0.1344, 0.7554], ["O", 0.6634, 0.8987, 0.4843], ["O", 0.4785, 0.8882, 0.6784], ["Be", 0.2996, 0.5581, 0.0478], ["O", 0.988, 0.6961, 0.1209], ["Be", 0.5164, 0.2886, 0.3771], ["Be", 0.9551, 0.5463, 0.1335], ["O", 0.4629, 0.8054, 0.92], ["Be", 0.9631, 0.6876, 0.817], ["O", 0.3726, 0.6367, 0.4547], ["Be", 0.9101, 0.8464, 0.6479], ["O", 0.672, 0.9064, 0.8301], ["O", 0.5563, 0.4924, 0.1129], ["O", 0.2155, 0.4472, 0.9892], ["O", 0.7261, 0.4754, 0.3054], ["Be", 0.9995, 0.5267, 0.5294], ["O", 0.6664, 0.9822, 0.2469], ["O", 0.8139, 0.9612, 0.029], ["Be", 0.4473, 0.5988, 0.5938], ["O", 0.2541, 0.8396, 0.8165], ["O", 0.1997, 0.0445, 0.1111], ["O", 0.965, 0.1364, 0.9461], ["O", 0.8458, 0.2588, 0.6167], ["Be", 0.7228, 0.9844, 0.38], ["O", 0.2095, 0.9977, 0.3865], ["O", 0.5761, 0.698, 0.3426], ["O", 0.6267, 0.6056, 0.9004], ["Be", 0.1863, 0.0728, 0.6776], ["O", 0.0889, 0.8774, 0.9758], ["O", 0.0334, 0.3807, 0.5093], ["Be", 0.5872, 0.1089, 0.2117], ["O", 0.0869, 0.6417, 0.4992], ["Hf", 0.0125, 0.7453, 0.3162], ["O", 0.1851, 0.5175, 0.7336], ["O", 0.8102, 0.5633, 0.0871], ["Be", 0.7291, 0.9093, 0.1406], ["O", 0.8656, 0.9773, 0.6915], ["Hf", 0.7322, 0.5941, 0.7494], ["Be", 0.4309, 0.9248, 0.2548], ["O", 0.348, 0.5707, 0.1801], ["O", 0.8564, 0.5096, 0.5091], ["O", 0.7255, 0.3452, 0.9963], ["O", 0.3257, 0.102, 0.6847]]}, "structure_after_r2scan": {"lattice_angstrom": [[10.832, -0.091, 0.069], [-0.091, 10.851, -0.11], [0.069, -0.11, 10.659]], "sites_fractional": [["Be", 0.4466, 0.7398, 0.3908], ["O", 0.8823, 0.1488, 0.1679], ["O", 0.3833, 0.2119, 0.4107], ["O", 0.4063, 0.5601, 0.9275], ["Be", 0.842, 0.7032, 0.0454], ["Be", 0.8472, 0.5301, 0.3693], ["O", 0.9973, 0.8534, 0.496], ["Hf", 0.0925, 0.3729, 0.3206], ["Be", 0.2812, 0.3401, 0.0607], ["Be", 0.26, 0.4488, 0.6328], ["Be", 0.0902, 0.7302, 0.0184], ["O", 0.9809, 0.518, 0.2792], ["O", 0.2356, 0.8457, 0.5742], ["O", 0.9673, 0.4247, 0.036], ["Hf", 0.015, 0.0179, 0.087], ["Be", 0.1019, 0.7765, 0.581], ["Be", 0.1111, 0.8844, 0.8163], ["O", 0.0434, 0.3015, 0.7604], ["Be", 0.5356, 0.8712, 0.8114], ["Be", 0.7243, 0.3339, 0.3186], ["O", 0.0301, 0.7895, 0.7213], ["Hf", 0.0581, 0.4498, 0.8697], ["O", 0.6238, 0.2342, 0.2885], ["O", 0.0017, 0.9183, 0.2539], ["O", 0.2253, 0.3042, 0.1908], ["Hf", 0.3049, 0.9083, 0.0003], ["O", 0.1083, 0.0222, 0.7818], ["Hf", 0.2682, 0.6508, 0.8345], ["O", 0.0794, 0.1318, 0.589], ["O", 0.6665, 0.4164, 0.7655], ["Hf", 0.7016, 0.7258, 0.4879], ["O", 0.3703, 0.8372, 0.1613], ["O", 0.4654, 0.4231, 0.3345], ["Be", 0.0919, 0.2869, 0.6136], ["O", 0.7293, 0.7683, 0.1216], ["O", 0.2298, 0.3143, 0.6144], ["O", 0.4344, 0.0654, 0.2119], ["O", 0.8572, 0.3009, 0.3651], ["O", 0.6001, 0.1294, 0.0584], ["Be", 0.8258, 0.4335, 0.028], ["Be", 0.2189, 0.6216, 0.416], ["O", 0.3759, 0.6797, 0.6912], ["O", 0.8489, 0.7412, 0.9004], ["Hf", 0.0246, 0.0289, 0.4332], ["Be", 0.2869, 0.9018, 0.4528], ["Be", 0.4643, 0.1557, 0.0241], ["Hf", 0.6767, 0.249, 0.6713], ["Be", 0.7291, 0.0097, 0.7414], ["Be", 0.5056, 0.67, 0.9245], ["Hf", 0.6651, 0.61, 0.2047], ["O", 0.5992, 0.6201, 0.602], ["O", 0.5771, 0.2927, 0.5239], ["Hf", 0.3996, 0.2578, 0.5936], ["O", 0.077, 0.6443, 0.8979], ["O", 0.7652, 0.1448, 0.8209], ["Be", 0.4068, 0.1284, 0.8026], ["O", 0.9136, 0.542, 0.777], ["O", 0.2263, 0.4731, 0.3935], ["Be", 0.4464, 0.4784, 0.2083], ["Be", 0.8854, 0.3496, 0.508], ["O", 0.4165, 0.2968, 0.0231], ["O", 0.8437, 0.0598, 0.3994], ["O", 0.4149, 0.8772, 0.3934], ["O", 0.4894, 0.2521, 0.7796], ["Be", 0.8599, 0.1701, 0.3087], ["Be", 0.7761, 0.8646, 0.9142], ["O", 0.1925, 0.7139, 0.3002], ["Be", 0.2916, 0.7088, 0.184], ["Be", 0.372, 0.4864, 0.4255], ["O", 0.3952, 0.4585, 0.5827], ["O", 0.8279, 0.6829, 0.351], ["O", 0.3967, 0.0612, 0.9297], ["O", 0.237, 0.702, 0.0372], ["Hf", 0.5538, 0.4132, 0.9301], ["O", 0.6305, 0.0691, 0.6475], ["Hf", 0.7754, 0.159, 0.0124], ["O", 0.8096, 0.7385, 0.6386], ["Be", 0.5708, 0.9534, 0.5923], ["Be", 0.3434, 0.8247, 0.6753], ["O", 0.0809, 0.1834, 0.3324], ["Hf", 0.2705, 0.138, 0.2739], ["Hf", 0.9543, 0.1313, 0.7571], ["O", 0.6609, 0.9019, 0.484], ["O", 0.4766, 0.8902, 0.6798], ["Be", 0.2995, 0.5569, 0.0453], ["O", 0.987, 0.6951, 0.1215], ["Be", 0.5172, 0.2927, 0.3757], ["Be", 0.9531, 0.5462, 0.134], ["O", 0.4633, 0.8025, 0.9199], ["Be", 0.965, 0.687, 0.8163], ["O", 0.3709, 0.6373, 0.4527], ["Be", 0.9124, 0.8454, 0.6471], ["O", 0.6729, 0.9041, 0.8272], ["O", 0.5566, 0.4944, 0.1098], ["O", 0.2142, 0.4455, 0.989], ["O", 0.7266, 0.4746, 0.3085], ["Be", 0.9996, 0.5263, 0.5386], ["O", 0.6635, 0.9844, 0.2458], ["O", 0.8109, 0.9597, 0.0271], ["Be", 0.4472, 0.6004, 0.5917], ["O", 0.2543, 0.84, 0.8177], ["O", 0.1999, 0.0452, 0.1108], ["O", 0.9658, 0.1339, 0.9481], ["O", 0.8492, 0.2553, 0.6146], ["Be", 0.7196, 0.988, 0.3797], ["O", 0.2103, 0.9997, 0.3876], ["O", 0.5741, 0.6995, 0.3421], ["O", 0.626, 0.605, 0.8947], ["Be", 0.1885, 0.073, 0.677], ["O", 0.0882, 0.8758, 0.9776], ["O", 0.0351, 0.3802, 0.5126], ["Be", 0.5849, 0.1093, 0.2108], ["O", 0.0863, 0.641, 0.5032], ["Hf", 0.0122, 0.7431, 0.3182], ["O", 0.1861, 0.5172, 0.7319], ["O", 0.8098, 0.5624, 0.0843], ["Be", 0.7277, 0.9082, 0.1401], ["O", 0.8663, 0.9758, 0.6889], ["Hf", 0.7368, 0.5916, 0.744], ["Be", 0.4297, 0.9265, 0.257], ["O", 0.3481, 0.5716, 0.1785], ["O", 0.8575, 0.5046, 0.5152], ["O", 0.724, 0.3425, 0.9951], ["O", 0.3274, 0.1051, 0.6831]]}, "run_times": ["r²SCAN and HSE06 on the channel's crystal in our DFT code (8 atoms): 8 s on 16 vCPUs (Intel Xeon).", "melt, quench and vibrations of the glass with PET-MAD, 6 runs (124 atoms): 1,548 to 3,564 s each on 4 vCPUs (AMD EPYC, Intel Xeon).", "r²SCAN relaxation of the glass in our DFT code, 6 runs (124 atoms): 141 to 421 s each on 16 vCPUs (AMD EPYC, Intel Xeon).", "levels of the glass in our DFT code, once with HSE06 and twice with dielectric-dependent PBE0, 6 runs (124 atoms): 295 to 444 s each on 16 vCPUs (AMD EPYC).", "melt and quench of the insulator on the channel with PET-MAD, 10 runs (295 atoms): 850 to 1,586 s each on 16 vCPUs (AMD EPYC, Intel Xeon).", "r²SCAN relaxation of the stack in our DFT code, 10 runs (391 atoms): 220 to 431 s each on 16 vCPUs (AMD EPYC, Intel Xeon)."]}